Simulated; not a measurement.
{"formula": "CaAu2Zn", "space_group": "Pnma", "property": "relaxed structure and formation energy", "method": {"name": "r²SCAN", "program": "dft", "known_error": "On alloys and other crystals with few anions or none in our tests, it missed measured formation enthalpies by 0.05 eV per atom and volumes by 1.5% on average. Its competing phases and elements may have used any of our builds. Put on one zero, their energies agreed within 0.13 meV per atom in nine of ten, but about one magnetic run in fifty ended in another state."}, "notes": ["The values with spin–orbit coupling rest on a further run, with no atom moved. All the others leave it out.", "The hull is built from a list of measured and predicted phases of these elements, in the same method. Most of those were relaxed by a learned potential and then loosely by DFT, which in a few left the potential's cell as it was.", "In our tests the cohesive energies of 22 transition metals missed by 0.4 eV per atom on average, and a compound carries its elements' errors in proportion.", "The states at the Fermi level are averaged over about 0.1 eV.", "A label such as Au1 counts that element's sites, in the structure's order.", "The formation energy is relative to fcc Ca, fcc Au and hcp Zn."], "values": {"formation_energy_eV_per_atom": -0.64, "energy_above_hull_meV_per_atom": 0, "cohesive_energy_eV_per_atom": 3.24, "band_gap_eV": 0.0, "states_at_fermi_level_per_eV_per_atom": 0.36, "unenhanced_sommerfeld_coefficient_mJ_per_K2_per_mol_of_atoms": 0.85, "density_g_per_cm3": 10.25, "volume_Å3_per_atom": 20.23, "magnetic_order": "none", "formation_energy_with_spin_orbit_eV_per_atom": -0.646, "band_gap_with_spin_orbit_eV": 0.0, "states_at_fermi_level_with_spin_orbit_per_eV_per_atom": 0.37, "dimensions_of_bonding": 3, "is_polar": false, "nearest_neighbours_Å": {"Au–Zn": 2.59, "Ca–Au": 3.04}, "neighbours": {"Ca": "8 Au at 3.04 to 3.44 Å and 5 Zn (1 at 3.25, 2 at 3.27 and 2 at 3.37 Å)", "Au1": "2 Zn at 2.59 and 2.64 Å, 3 Au (2 at 2.87 and 1 at 2.96 Å) and 5 Ca (2 at 3.09, 2 at 3.26 and 1 at 3.44 Å)", "Au2": "3 Zn (1 at 2.62 and 2 at 2.70 Å), 3 Au (2 at 2.87 and 1 at 2.96 Å) and 3 Ca (1 at 3.04 and 2 at 3.06 Å)", "Zn": "5 Au at 2.59 to 2.70 Å, 5 Ca (1 at 3.25, 2 at 3.27 and 2 at 3.37 Å) and 2 Zn at 3.38 Å"}, "shortest_distances_of_other_pairs_Å": {"Ca–Ca": 3.9}, "lowest_mixture_of_other_formulas": [{"formula": "Ca3Au5Zn", "space_group": "Cmcm", "share_of_atoms": 0.409, "formation_energy_eV_per_atom": -0.749, "structure_is_by_analogy": true}, {"formula": "CaAu2Zn2", "space_group": "I4/mmm", "share_of_atoms": 0.341, "formation_energy_eV_per_atom": -0.547, "structure_is_from": "OQMD"}, {"formula": "Ca2Au6Zn3", "space_group": "R-3c", "share_of_atoms": 0.25, "formation_energy_eV_per_atom": -0.567, "structure_is_by_analogy": true}], "energy_above_that_mixture_meV_per_atom": -6}, "structure": {"cell": {"a": 7.055, "b": 4.484, "c": 10.233}, "sites": [["Ca", "4c", 0.2331, 0.25, 0.1686], ["Au", "4c", 0.0657, 0.25, 0.8533], ["Au", "4c", 0.2385, 0.25, 0.4661], ["Zn", "4c", 0.4378, 0.25, 0.884]], "relaxed_in": "r²SCAN", "before_relaxation": {"source": "a calculated one from the Open Quantum Materials Database", "space_group": "Pnma", "cell": {"a": 7.1, "b": 4.575, "c": 10.289}, "sites": [["Ca", "4c", 0.2299, 0.25, 0.1669], ["Au", "4c", 0.0651, 0.25, 0.8537], ["Au", "4c", 0.24, 0.25, 0.4646], ["Zn", "4c", 0.4381, 0.25, 0.8847]]}}, "notes_on_the_results": {"notes": ["DFT reaches this structure both by itself and after a learned potential has taken the relaxation's first steps. No distortion of lower symmetry was looked for, except any that an order of spins or orbitals brings, so the crystal may be unstable against one.", "Another structure of this formula, one built by analogy with a form of CaAu₂Cd, in space group Fm-3m, lies 132 meV per atom above the crystal.", "No lower state came from starting with parallel spins."]}, "run_times": {"relaxation_and_ground_state": ["The learned potential PET-MAD, first guess at the structure, which DFT may not use (16 atoms): 22 s on 4 vCPUs (AMD EPYC).", "r²SCAN single point, 3 runs (16 atoms): from 18 s (108 k-points, light settings) to 23 s (36 k-points, spin-polarised) on 4 vCPUs (AMD EPYC), summing to 62 s.", "r²SCAN single point, 3 runs (16 atoms): from 9 s (108 k-points, spin-polarised, light settings) to 17 s (288 k-points) on 16 vCPUs (AMD EPYC), summing to 37 s.", "r²SCAN relaxation, 3 runs (16 atoms): from 10 s (48 k-points, 4 steps) to 38 s (288 k-points, 6 steps) on 16 vCPUs (AMD EPYC), summing to 67 s.", "r²SCAN single point with band energies (16 atoms, 144 k-points, bands at 147 k-points): 28 s on 16 vCPUs (AMD EPYC).", "r²SCAN single point with density of states (16 atoms, 72 k-points, 576-point k-mesh for the density of states): 22 s on 16 vCPUs (AMD EPYC).", "r²SCAN+SOC single point with density of states (16 atoms, 72 k-points, 576-point k-mesh for the density of states): 83 s on 16 vCPUs (AMD EPYC).", "Together these used 69 vCPU-minutes."]}}